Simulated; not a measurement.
{"formula": "K2Ni2ZrS4", "space_group": "P-1", "property": "band gap", "method": {"name": "HSE06, without phonons or spin–orbit coupling", "program": "dft", "known_error": "In our tests on 44 magnetic insulators of 3d metals, HSE06 missed the measured gap, mostly an edge of absorption, by 0.7 eV on average, and was usually too wide."}, "notes": ["Whether the gap is direct is judged in the zone of the magnetic cell, which is twice as large as the crystal's primitive cell and folds its bands.", "HSE06 can open a false gap in a magnetic chalcogenide, pnictide or intermetallic compound of V, Cr, Fe, Co or Ni that is really a metal, or make a real gap far too wide: in one of our tests three times the measured one.", "The remaining notes are on the crystal's structure and ground state.", "r²SCAN's large moments can open a gap in a chalcogenide or pnictide of Fe, Co or Ni that is really a metal, as FeSe is, though a real gap may also be over twice as wide.", "r²SCAN can choose the wrong magnetic order, or give one to a crystal that really has none."], "values": {"band_gap_eV": 0.71, "gap_type": "direct", "least_direct_gap_eV": 0.71, "sizes_of_the_largest_moments_within_atomic_spheres_μB": {"Ni": 0.94}}, "structure": {"cell": {"a": 3.722, "b": 7.144, "c": 7.513, "alpha": 108.2, "beta": 90.53, "gamma": 104.95}, "sites": [["K", "2i", 0.1366, 0.2669, 0.5564], ["Ni", "2i", 0.3452, 0.628, 0.0068], ["Zr", "1a", 0, 0, 0], ["S", "2i", 0.18, 0.3934, 0.1759], ["S", "2i", 0.4775, 0.9555, 0.2242]], "relaxed_in": "r²SCAN", "starting_structure": "a calculated one from the Alexandria database"}, "ground_state": {"method": "r²SCAN", "program": "dft", "energy_above_hull_meV_per_atom": 23, "band_gap_eV": 0.11, "magnetic_order": "antiferromagnetic"}, "notes_on_the_results": {"notes": ["The remaining notes are on the crystal's structure and ground state.", "The crystal's relaxation began in space group C2/m with 9 atoms in the primitive cell, and didn't keep that symmetry.", "Against the structure on which the magnetic orders were first compared, the lowest one's relaxation shifts atoms by up to 0.12 Å."]}, "run_times": {"this_property": ["HSE06 single point with band energies, 3 runs (18 atoms, 3×3×3 k-mesh, spin-polarised): from 2.0 min to 4.3 min (both of those: bands at 8 k-points) on 16 vCPUs (Intel Xeon), summing to 9.6 min.", "PBEsol+U single point, 2 runs (18 atoms, 8 k-points, spin-polarised): 13 to 14 s each on 4 vCPUs (Intel Xeon).", "PBEsol+U search for the lowest filling of the orbitals (18 atoms, 8 k-points, spin-polarised, light settings): 74 s on 4 vCPUs (Intel Xeon).", "Together these used 2.7 vCPU-hours."]}}